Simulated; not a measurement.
{"formula": "Ba2AuInTe5", "space_group": "Cmc2_1", "property": "Bader charges", "method": {"name": "r²SCAN+rVV10, with Bader's analysis of the density", "program": "our DFT code", "known_error": "In our tests on over 100 crystals, our DFT code's and VASP's mean charges of an element differed by 0.01 e in the median, and by about 0.3 e at most, in perchlorates, where our DFT code's match a calculation with all the electrons."}, "notes": ["Sites are numbered by element in the order of the structure's list, and are given only where an element's atoms differ by 0.05 e or more.", "A Bader charge is not an oxidation state: in a salt it's usually smaller, and in an alloy it also counts how the atoms share the space.", "Our own script averages the atoms' charges, and gives any maximum of the density on a bond between two like atoms of a non-metal or metalloid to those atoms.", "Electrons between the atoms, as in an electride, count as an atom's unless the density has a maximum there.", "The values leave out spin–orbit coupling."], "caution": "The crystal's structure or ground state is in some doubt; see the notes after the results.", "values": {"mean_charges_e": {"Ba": 1.4, "Au": -0.3, "In": 0.78, "Te": -0.66}, "charges_of_unlike_sites_e": {"Te1": -0.74, "Te2": -0.37, "Te3": -0.31, "Te4": -0.83, "Te5": -1.03}, "mean_basin_volumes_Å3": {"Ba": 29.0, "Au": 28.2, "In": 23.1, "Te": 42.0}}, "structure": {"cell": {"a": 4.464, "b": 22.436, "c": 12.755}, "sites": [["Ba", "4a", 0, 0.0548, 0], ["Ba", "4a", 0, 0.1706, 0.3538], ["Au", "4a", 0, 0.1966, 0.7987], ["In", "4a", 0, 0.4119, 0.1466], ["Te", "4a", 0, 0.0301, 0.7331], ["Te", "4a", 0, 0.2876, 0.1639], ["Te", "4a", 0, 0.3213, 0.4403], ["Te", "4a", 0, 0.3696, 0.6578], ["Te", "4a", 0, 0.4384, 0.9336]], "relaxed_in": "r²SCAN+rVV10", "starting_structure": "a calculated one from the Alexandria database"}, "ground_state": {"method": "r²SCAN+rVV10", "program": "our DFT code", "energy_above_hull_meV_per_atom": 108, "magnetic_order": "none"}, "notes_on_the_results": {"notes": ["The remaining notes are on the crystal's structure and ground state.", "The ground state's bands, in r²SCAN+rVV10, touch or overlap only slightly, and that functional can close a real gap."]}, "run_times": {"this_property": ["Our DFT code, r²SCAN+rVV10 single point with Bader charges (18 atoms, 160 k-points): 50 s on 16 vCPUs (AMD EPYC)."]}}